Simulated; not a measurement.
{"series": "the step Si–Si + HF → Si–F + H–Si, at the O vacancy of amorphous SiO₂ in a stack of HfO₂/SiO₂ on Si₀.₇₅Ge₀.₂₅(001), by its depth at interface 1, the upper (001) face of Si₀.₇₅Ge₀.₂₅ under SiO₂", "what_changes": "its depth, and with it the local bonds and strain, which differ from site to site", "about": "These values are gathered from the members' own records, and the series may have further members that aren't given here. A pair of members is compared in the methods that have both. The methods disagree on it if two put it in opposite orders, each by more than any stated margin, and it's otherwise too close to tell if one is within that margin. Signs are counted likewise. A percentage is null where the mean size is within the margin. Agreement between methods doesn't show that they're right.", "quantities": [{"quantity": "the barrier from the start, in eV", "methods_and_checks": ["Plane-wave PAW DFT, with waves that fade out about a cutoff of 510 eV and end at 561, the one k-point (¼, ¼, ¼) and 0.01 eV of Gaussian smearing. A learned potential proposed each route, and r²SCAN and HSE06 each relaxed its ends and its elastic band, unless a member's note says otherwise. The other hybrids are single points on HSE06's path, and the other functionals on r²SCAN's. Each member has its own lowest route, so the partner atoms can differ, as well as what the series changes. A route has a start and an end. Each is this route's own local minimum, with the reactants or the products side by side, and their lowest form can lie well under it. A site alone was relaxed once from the clean stack's structure, with no search for lower forms. Against 10 measured activation energies of H₂'s reaction with dangling bonds and of the H's loss, with zero-point terms, HSE06 was 0.35 eV off on average (16% of their size). That missed our marks, but beat predicting no change between like cases. The others' mean misses were: HISS 0.36 eV (17%), r²SCAN 0.39 eV (18%). At the Si and Ge of a channel, its barriers counted from H₂ in the gas were on average 0.33 eV too low (21%), and its energies to free an H atom 0.48 eV too high (18%). Some of the measured barriers count from H₂ dissolved in the oxide, which could move that first error by 0.1 eV (6%) either way. Those are all in Si, SiGe, SiC or SiO₂, and no other material's, passivant's or step's energy was checked."], "members": [{"member": "at a depth of -0.3 Å (O99, which was bonded to two O, one Ge and one Si)", "HSE06": 1.31, "HISS": 1.41, "r²SCAN": 1.15, "r²SCAN+rVV10": 1.17, "RPBE": 1.06}, {"member": "at a depth of 0.7 Å (O100, which was bonded to four O)", "note": "In r²SCAN another route's end, with the products placed otherwise, lies 0.08 eV under this one's, so the barrier from there is that much higher.", "HSE06": 1.25, "HISS": 1.35, "r²SCAN": 1.11, "r²SCAN+rVV10": 1.09, "RPBE": 1.15}, {"member": "at a depth of 1.2 Å (O107, which was bonded to four O)", "note": "In HSE06 and r²SCAN an atom over 5 Å away moves by over 0.4 Å between the ends, so the energies may include a change in the stack itself. The two paths differ in whether O190–Hf230 changes, so some of the functionals' spread may come from that.", "HSE06": 0.98, "HISS": 0.95, "r²SCAN": 0.93, "r²SCAN+rVV10": 0.93, "RPBE": 1.19}], "agreement": {"margin": 0.05, "all methods": {"on_each_member's_sign": {"agree": 3, "disagree": 0}, "on_each_pair's_order": {"agree": 0, "disagree": 2, "too_close_to_tell": 1}}, "HISS against HSE06": {"on_each_member's_sign": {"agree": 3, "disagree": 0}, "on_each_pair's_order": {"agree": 3, "disagree": 0}, "mean_difference": 0.0567, "mean_absolute_difference_as_percent_of_the_mean_size": 6.5, "mean_absolute_difference_in_changes_between_members_as_percent_of_their_mean_size": 39.4}, "r²SCAN against HSE06": {"on_each_member's_sign": {"agree": 3, "disagree": 0}, "on_each_pair's_order": {"agree": 2, "disagree": 0, "too_close_to_tell": 1}, "mean_difference": -0.117, "mean_absolute_difference_as_percent_of_the_mean_size": 9.9, "mean_absolute_difference_in_changes_between_members_as_percent_of_their_mean_size": 33.3}, "r²SCAN+rVV10 against HSE06": {"on_each_member's_sign": {"agree": 3, "disagree": 0}, "on_each_pair's_order": {"agree": 3, "disagree": 0}, "mean_difference": -0.117, "mean_absolute_difference_as_percent_of_the_mean_size": 9.9, "mean_absolute_difference_in_changes_between_members_as_percent_of_their_mean_size": 33.3}, "RPBE against HSE06": {"on_each_member's_sign": {"agree": 3, "disagree": 0}, "on_each_pair's_order": {"agree": 0, "disagree": 2, "too_close_to_tell": 1}, "mean_difference": -0.0467, "mean_absolute_difference_as_percent_of_the_mean_size": 15.8, "mean_absolute_difference_in_changes_between_members_as_percent_of_their_mean_size": 139.4}}}, {"quantity": "the reverse barrier, in eV", "methods_and_checks": ["Plane-wave PAW DFT, with waves that fade out about a cutoff of 510 eV and end at 561, the one k-point (¼, ¼, ¼) and 0.01 eV of Gaussian smearing. A learned potential proposed each route, and r²SCAN and HSE06 each relaxed its ends and its elastic band, unless a member's note says otherwise. The other hybrids are single points on HSE06's path, and the other functionals on r²SCAN's. Each member has its own lowest route, so the partner atoms can differ, as well as what the series changes. A route has a start and an end. Each is this route's own local minimum, with the reactants or the products side by side, and their lowest form can lie well under it. A site alone was relaxed once from the clean stack's structure, with no search for lower forms. Against 10 measured activation energies of H₂'s reaction with dangling bonds and of the H's loss, with zero-point terms, HSE06 was 0.35 eV off on average (16% of their size). That missed our marks, but beat predicting no change between like cases. The others' mean misses were: HISS 0.36 eV (17%), r²SCAN 0.39 eV (18%). At the Si and Ge of a channel, its barriers counted from H₂ in the gas were on average 0.33 eV too low (21%), and its energies to free an H atom 0.48 eV too high (18%). Some of the measured barriers count from H₂ dissolved in the oxide, which could move that first error by 0.1 eV (6%) either way. Those are all in Si, SiGe, SiC or SiO₂, and no other material's, passivant's or step's energy was checked."], "members": [{"member": "at a depth of -0.3 Å (O99, which was bonded to two O, one Ge and one Si)", "HSE06": 1.76, "HISS": 1.91, "r²SCAN": 1.69, "r²SCAN+rVV10": 1.67, "RPBE": 1.58}, {"member": "at a depth of 0.7 Å (O100, which was bonded to four O)", "note": "In r²SCAN another route's end, with the products placed otherwise, lies 0.08 eV under this one's, so the barrier from there is that much higher.", "HSE06": 2.8, "HISS": 3.08, "r²SCAN": 2.75, "r²SCAN+rVV10": 2.72, "RPBE": 2.47}, {"member": "at a depth of 1.2 Å (O107, which was bonded to four O)", "note": "In HSE06 and r²SCAN an atom over 5 Å away moves by over 0.4 Å between the ends, so the energies may include a change in the stack itself. The two paths differ in whether O190–Hf230 changes, so some of the functionals' spread may come from that.", "HSE06": 3.37, "HISS": 3.83, "r²SCAN": 3.28, "r²SCAN+rVV10": 3.21, "RPBE": 2.55}], "agreement": {"margin": 0.05, "all methods": {"on_each_member's_sign": {"agree": 3, "disagree": 0}, "on_each_pair's_order": {"agree": 3, "disagree": 0}}, "HISS against HSE06": {"on_each_member's_sign": {"agree": 3, "disagree": 0}, "on_each_pair's_order": {"agree": 3, "disagree": 0}, "mean_difference": 0.297, "mean_absolute_difference_as_percent_of_the_mean_size": 11.2, "mean_absolute_difference_in_changes_between_members_as_percent_of_their_mean_size": 19.3}, "r²SCAN against HSE06": {"on_each_member's_sign": {"agree": 3, "disagree": 0}, "on_each_pair's_order": {"agree": 3, "disagree": 0}, "mean_difference": -0.07, "mean_absolute_difference_as_percent_of_the_mean_size": 2.6, "mean_absolute_difference_in_changes_between_members_as_percent_of_their_mean_size": 2.5}, "r²SCAN+rVV10 against HSE06": {"on_each_member's_sign": {"agree": 3, "disagree": 0}, "on_each_pair's_order": {"agree": 3, "disagree": 0}, "mean_difference": -0.11, "mean_absolute_difference_as_percent_of_the_mean_size": 4.2, "mean_absolute_difference_in_changes_between_members_as_percent_of_their_mean_size": 5.0}, "RPBE against HSE06": {"on_each_member's_sign": {"agree": 3, "disagree": 0}, "on_each_pair's_order": {"agree": 3, "disagree": 0}, "mean_difference": -0.443, "mean_absolute_difference_as_percent_of_the_mean_size": 16.8, "mean_absolute_difference_in_changes_between_members_as_percent_of_their_mean_size": 39.8}}}, {"quantity": "the reaction energy, in eV", "methods_and_checks": ["Plane-wave PAW DFT, with waves that fade out about a cutoff of 510 eV and end at 561, the one k-point (¼, ¼, ¼) and 0.01 eV of Gaussian smearing. A learned potential proposed each route, and r²SCAN and HSE06 each relaxed its ends and its elastic band, unless a member's note says otherwise. The other hybrids are single points on HSE06's path, and the other functionals on r²SCAN's. Each member has its own lowest route, so the partner atoms can differ, as well as what the series changes. A route has a start and an end. Each is this route's own local minimum, with the reactants or the products side by side, and their lowest form can lie well under it. A site alone was relaxed once from the clean stack's structure, with no search for lower forms. Against 10 measured activation energies of H₂'s reaction with dangling bonds and of the H's loss, with zero-point terms, HSE06 was 0.35 eV off on average (16% of their size). That missed our marks, but beat predicting no change between like cases. The others' mean misses were: HISS 0.36 eV (17%), r²SCAN 0.39 eV (18%). At the Si and Ge of a channel, its barriers counted from H₂ in the gas were on average 0.33 eV too low (21%), and its energies to free an H atom 0.48 eV too high (18%). Some of the measured barriers count from H₂ dissolved in the oxide, which could move that first error by 0.1 eV (6%) either way. Those are all in Si, SiGe, SiC or SiO₂, and no other material's, passivant's or step's energy was checked."], "members": [{"member": "at a depth of -0.3 Å (O99, which was bonded to two O, one Ge and one Si)", "HSE06": -0.45, "HISS": -0.5, "r²SCAN": -0.54, "r²SCAN+rVV10": -0.51, "RPBE": -0.52}, {"member": "at a depth of 0.7 Å (O100, which was bonded to four O)", "note": "In r²SCAN another route's end, with the products placed otherwise, lies 0.08 eV under this one's, so the barrier from there is that much higher.", "HSE06": -1.55, "HISS": -1.72, "r²SCAN": -1.64, "r²SCAN+rVV10": -1.63, "RPBE": -1.32}, {"member": "at a depth of 1.2 Å (O107, which was bonded to four O)", "note": "In HSE06 and r²SCAN an atom over 5 Å away moves by over 0.4 Å between the ends, so the energies may include a change in the stack itself. The two paths differ in whether O190–Hf230 changes, so some of the functionals' spread may come from that.", "HSE06": -2.4, "HISS": -2.87, "r²SCAN": -2.35, "r²SCAN+rVV10": -2.28, "RPBE": -1.36}], "agreement": {"margin": 0.05, "all methods": {"on_each_member's_sign": {"agree": 3, "disagree": 0}, "on_each_pair's_order": {"agree": 2, "disagree": 0, "too_close_to_tell": 1}}, "HISS against HSE06": {"on_each_member's_sign": {"agree": 3, "disagree": 0}, "on_each_pair's_order": {"agree": 3, "disagree": 0}, "mean_difference": -0.23, "mean_absolute_difference_as_percent_of_the_mean_size": 15.7, "mean_absolute_difference_in_changes_between_members_as_percent_of_their_mean_size": 21.5}, "r²SCAN against HSE06": {"on_each_member's_sign": {"agree": 3, "disagree": 0}, "on_each_pair's_order": {"agree": 3, "disagree": 0}, "mean_difference": -0.0433, "mean_absolute_difference_as_percent_of_the_mean_size": 5.2, "mean_absolute_difference_in_changes_between_members_as_percent_of_their_mean_size": 7.2}, "r²SCAN+rVV10 against HSE06": {"on_each_member's_sign": {"agree": 3, "disagree": 0}, "on_each_pair's_order": {"agree": 3, "disagree": 0}, "mean_difference": -0.00667, "mean_absolute_difference_as_percent_of_the_mean_size": 5.9, "mean_absolute_difference_in_changes_between_members_as_percent_of_their_mean_size": 10.3}, "RPBE against HSE06": {"on_each_member's_sign": {"agree": 3, "disagree": 0}, "on_each_pair's_order": {"agree": 2, "disagree": 0, "too_close_to_tell": 1}, "mean_difference": 0.4, "mean_absolute_difference_as_percent_of_the_mean_size": 30.5, "mean_absolute_difference_in_changes_between_members_as_percent_of_their_mean_size": 56.9}}}, {"quantity": "the top's height over the separated reactants, with the site neutral, any molecule in the gas and any carrier at the band edge of Si₀.₇₅Ge₀.₂₅, in eV", "methods_and_checks": ["Plane-wave PAW DFT, with waves that fade out about a cutoff of 510 eV and end at 561, the one k-point (¼, ¼, ¼) and 0.01 eV of Gaussian smearing. A learned potential proposed each route, and r²SCAN and HSE06 each relaxed its ends and its elastic band, unless a member's note says otherwise. The other hybrids are single points on HSE06's path, and the other functionals on r²SCAN's. Each member has its own lowest route, so the partner atoms can differ, as well as what the series changes. A route has a start and an end. Each is this route's own local minimum, with the reactants or the products side by side, and their lowest form can lie well under it. A site alone was relaxed once from the clean stack's structure, with no search for lower forms. Against 10 measured activation energies of H₂'s reaction with dangling bonds and of the H's loss, with zero-point terms, HSE06 was 0.35 eV off on average (16% of their size). That missed our marks, but beat predicting no change between like cases. The others' mean misses were: HISS 0.36 eV (17%), r²SCAN 0.39 eV (18%). At the Si and Ge of a channel, its barriers counted from H₂ in the gas were on average 0.33 eV too low (21%), and its energies to free an H atom 0.48 eV too high (18%). Some of the measured barriers count from H₂ dissolved in the oxide, which could move that first error by 0.1 eV (6%) either way. Those are all in Si, SiGe, SiC or SiO₂, and no other material's, passivant's or step's energy was checked."], "members": [{"member": "at a depth of -0.3 Å (O99, which was bonded to two O, one Ge and one Si)", "HSE06": 1.68, "HISS": 1.73, "r²SCAN": 1.26, "r²SCAN+rVV10": 1.09, "RPBE": 1.88}, {"member": "at a depth of 0.7 Å (O100, which was bonded to four O)", "note": "In r²SCAN another route's end, with the products placed otherwise, lies 0.08 eV under this one's, so the barrier from there is that much higher.", "HSE06": 1.09, "HISS": 1.16, "r²SCAN": 0.79, "r²SCAN+rVV10": 0.63, "RPBE": 1.29}, {"member": "at a depth of 1.2 Å (O107, which was bonded to four O)", "note": "In HSE06 and r²SCAN an atom over 5 Å away moves by over 0.4 Å between the ends, so the energies may include a change in the stack itself. The two paths differ in whether O190–Hf230 changes, so some of the functionals' spread may come from that.", "HSE06": 0.83, "HISS": 0.78, "r²SCAN": 0.62, "r²SCAN+rVV10": 0.48, "RPBE": 1.27}], "agreement": {"margin": 0.05, "all methods": {"on_each_member's_sign": {"agree": 3, "disagree": 0}, "on_each_pair's_order": {"agree": 2, "disagree": 0, "too_close_to_tell": 1}}, "HISS against HSE06": {"on_each_member's_sign": {"agree": 3, "disagree": 0}, "on_each_pair's_order": {"agree": 3, "disagree": 0}, "mean_difference": 0.0233, "mean_absolute_difference_as_percent_of_the_mean_size": 4.7, "mean_absolute_difference_in_changes_between_members_as_percent_of_their_mean_size": 14.1}, "r²SCAN against HSE06": {"on_each_member's_sign": {"agree": 3, "disagree": 0}, "on_each_pair's_order": {"agree": 3, "disagree": 0}, "mean_difference": -0.31, "mean_absolute_difference_as_percent_of_the_mean_size": 25.8, "mean_absolute_difference_in_changes_between_members_as_percent_of_their_mean_size": 24.7}, "r²SCAN+rVV10 against HSE06": {"on_each_member's_sign": {"agree": 3, "disagree": 0}, "on_each_pair's_order": {"agree": 3, "disagree": 0}, "mean_difference": -0.467, "mean_absolute_difference_as_percent_of_the_mean_size": 38.9, "mean_absolute_difference_in_changes_between_members_as_percent_of_their_mean_size": 28.2}, "RPBE against HSE06": {"on_each_member's_sign": {"agree": 3, "disagree": 0}, "on_each_pair's_order": {"agree": 2, "disagree": 0, "too_close_to_tell": 1}, "mean_difference": 0.28, "mean_absolute_difference_as_percent_of_the_mean_size": 23.3, "mean_absolute_difference_in_changes_between_members_as_percent_of_their_mean_size": 28.2}}}]}